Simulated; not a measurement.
{"subject": "A step of wet etching: the Si–N bond of Si(OH)₃–N(CH₃)₂, attacked in water by HF₂⁻, with 3 further water molecules", "context": "The cluster is a free molecule that stands for one site of SiCN, with no lattice to hold it. The etchant is met in buffered and dilute HF. Clusters and etchants are crossed systematically, so this needn't be a workable etch, and one step's rate isn't a film's etch rate.", "cluster_smiles": "C[N:2](C)[Si:1](O)(O)O", "etchant_smiles": "[F-:3].F", "numbered_atoms": "1 is the centre, 2 leaves it, and 3 or an atom like it attacks. Protons on N, O, S and halogens are free to move, so the names are of the starting forms.", "total_charge": -1, "method": {"search": "A learned potential (OrbMol-v2), with a correction for the solvent that we fitted to DFT, searched at random for the complexes, intermediates and saddles, with protons passing directly or by way of the other molecules. It kept only paths on which the named etchant breaks the named bond, though a water may bind the centre too, and which leave the cluster's other bonds whole. So an attack by another of the molecules, on another bond or on a capping group may be faster. Most of that search ran on a quicker network that we taught to copy the potential, which then refined the lowest. All structures are closed shells, so no path by way of radicals, or of the solid's own electrons and holes, was searched.", "structures_and_vibrations": "B3LYP-D4 in PySCF, in a C-PCM continuum of water with SMD's radii (but at least 2 Å for metals), then converged the lowest candidates, followed each saddle downhill to both its ends by relaxations in short steps, and gave the vibrations, by differences of its forces. Its basis is def2-SVP on H to F, and def2-TZVP on heavier atoms without the main groups' f functions, with diffuse functions on N, chalcogens and halogens. Every structure, vibration and energy here is from DFT or beyond. ", "energies": "Final energies are single points by PySCF, in the def2-TZVPD basis with density fitting, in SMD's continuum of water at 25 °C, with SMD18's radii for Br and I and at least 2 Å for each metal. Elements past Kr have def2's scalar-relativistic core potentials, and there is no other relativity, no spin–orbit coupling and no counterpoise correction. The second continuum is C-PCM, with 1.2 times the van der Waals radii (1.32 Å for H, and at least 2.4 Å for metals) and no surface tensions. The values in a vacuum are on the same structures. There most ions with two or more negative charges don't bind their last electrons, which only the basis holds in. CCSD(T) is a composite estimate of its basis limit in a vacuum, with ωB97M-V's solvation energy added: Hartree–Fock in quadruple zeta, MP2's correlation extrapolated from triple and quadruple zeta (both by PySCF), and Psi4's DLPNO-CCSD(T) less its local MP2 in triple zeta, with its normal cut-offs, but for a tight one on pairs and looser ones on triples. The bases are jun-cc-pV(n+d)Z for H, B to F and Al to Cl, cc-pwCVnZ for the d block, and aug-cc-pwCVnZ less its highest diffuse shell for the heavier p block, with core potentials from Cu on. The d block's outer cores and the heavier p block's d shells are correlated, and other cores are frozen. On 14 small reactions of ours, the local approximation was 0.014 eV (0.6% of their mean size) from canonical CCSD(T) on average, and at most 0.04 eV (3%), and bound every complex a little too weakly.", "charges_and_bond_orders": "Charges, Wiberg's bond orders (both in intrinsic atomic orbitals) and frontier levels are ωB97M-V's in SMD. Atoms are numbered by their lines in that point's own structure, and angles are in degrees.", "free_energies": "A free energy adds to each method's energy the zero-point and thermal terms of a rigid rotor and harmonic oscillator, with Grimme's free-rotor entropy for soft modes, at 1 mol/L. Each state is the lowest arrangement that was found for it, with no symmetry number or entropy of conformers, so values are for one bond. Changes of conformer and of hydrogen bonds, the moves of protons away from an intermediate's centre or within the reactants' and products' complexes, and a metal's uptake of water are all taken to be fast.", "barriers_and_rates": "The barrier is the largest rise in free energy along the path, from the separate reactants, their complex, or any intermediate that is reached before that rise's top. B3LYP-D4, with estimated thermal terms, judges which minima off the path are so reached. But where such a minimum seemed deep enough to raise the barrier, and its way in lay within about 30 kJ/mol of that top, ωB97M-V at 25 °C settles it for all methods. Every method's barrier is along the path that is lowest by ωB97M-V, which needn't be its own lowest. Rates are Eyring's, with no tunnelling or recrossing. The continuum is that of pure water at 25 °C at every temperature, which is a rough stand-in for a hot or concentrated bath, and its own entropy is counted in the energy. Bringing molecules together costs a gas's entropy here, so a barrier from the separate reactants probably grows too fast with temperature, by roughly 15 kJ/mol in 100 K, and these rates give no reliable activation energy."}, "known_errors": "These calculations missed their check against measurements, in every method. On 31 measured rates of molecules in water, ωB97M-V's barriers are 13 kJ/mol (17%) off on average, which is over a hundredfold in rate. It orders 49 of 53 clearly different pairs of molecules' rates rightly, but its differences are about as far off as the measured ones are large. Against 19 etch rates of Si, Ge and their compounds, each taken as one site's barrier, it's 27 kJ/mol (30%) off, and orders only 16 of 21 clear pairs rightly, so it doesn't predict selectivities. Its 22 activation energies are 30 kJ/mol (51%) too low on average. No molecule tested an oxidation, fluoride's attack on Si, or any bond of Si or Ge but Si–O, and nothing tested HfO₂, ZrO₂, a low-k film or any III–V compound but AlN. For Si–N bonds, ωB97M-V's barriers are 38 kJ/mol (40%) too low on average against six etch rates of silicon nitride, and they wrongly make it faster than silica in dilute HF. In our own tests, three new searches in place of the one, with an earlier and less thorough way of following them up, moved 102 barriers by 4 kJ/mol (6%) on average, 13 of them by over 10, and by at most 26. Converging and vibrating the structures again in a triple-zeta basis on every atom moved 21 smaller cases' barriers by 1.2 kJ/mol (1.4%) on average, and by at most 4. The forces leave out the grid's response. Adding it, on a finer grid, moved 34 structures' free energies by 0.3 kJ/mol on average (0.4% of a typical barrier), and by at most 3.", "separate_reactants": {"about": "The zero of every level is the cluster alone at 1 mol/L, and the etchant together with its waters at 1 mol/L, each in the continuum. The etchant's waters are arranged as in a further search, for forms with fewer hydrogen bonds, whose softer vibrations lower the free energy. ", "cluster": {"centre": "Si4", "centre's_charge": 1.89, "centre's_neighbours": [{"atoms": "Si4–N2", "group": "N(C)(C), which leaves", "length_ang": 1.695, "bond_order": 0.79, "charge": -0.72, "hydrogen_bonds_accepted": 0}, {"atoms": "Si4–O5", "group": "OH", "length_ang": 1.651, "bond_order": 0.72, "charge": -0.92, "hydrogen_bonds_accepted": 0, "angle_from_the_leaving_atom": 117}, {"atoms": "Si4–O6", "group": "OH", "length_ang": 1.644, "bond_order": 0.74, "charge": -0.92, "hydrogen_bonds_accepted": 0, "angle_from_the_leaving_atom": 107}, {"atoms": "Si4–O7", "group": "OH", "length_ang": 1.646, "bond_order": 0.74, "charge": -0.91, "hydrogen_bonds_accepted": 0, "angle_from_the_leaving_atom": 110}], "highest_filled_eV": -8.751, "lowest_empty_eV": 0.744}, "etchant_with_its_waters": {"molecules": "HF₂⁻ + 3 H₂O", "highest_filled_eV": -11.33, "imaginary_modes_counted_as_real_per_cm": ["52i"]}}, "mechanism": "associative: the centre takes a new group, and the bond breaks afterwards", "lowest_path_found": [{"point": "the reactants' complex", "molecules": "SiC₂H₁₀NO₃⁺ + 2 F⁻ + 3 H₂O", "free_energy_at_25_C_kJ_per_mol": {"ωB97M-V": 1.3, "PBE0-D3(BJ)": -6.6, "r²SCAN-D4": -17.7, "LC-ωPBE-D3(BJ)": 1.5, "ωB97M-V in C-PCM": 1.8}, "energy_without_thermal_terms_by_ωB97M-V_kJ_per_mol": -85.9, "centre": "Si4", "centre's_charge": 1.91, "centre's_neighbours": [{"atoms": "Si4–N2", "group": "NH(C)(C), which leaves", "length_ang": 1.851, "bond_order": 0.5, "charge": -0.53, "hydrogen_bonds_accepted": 0}, {"atoms": "Si4–O5", "group": "OH", "length_ang": 1.599, "bond_order": 0.85, "charge": -0.95, "hydrogen_bonds_accepted": 0, "angle_from_the_leaving_atom": 107}, {"atoms": "Si4–O6", "group": "OH", "length_ang": 1.63, "bond_order": 0.77, "charge": -0.91, "hydrogen_bonds_accepted": 0, "angle_from_the_leaving_atom": 106}, {"atoms": "Si4–O7", "group": "OH", "length_ang": 1.602, "bond_order": 0.84, "charge": -0.95, "hydrogen_bonds_accepted": 0, "angle_from_the_leaving_atom": 106}]}, {"point": "saddle 1", "what": "Between the two ends of its descents, Si4–F8 forms.", "unstable_mode_per_cm": "159i", "that_mode_mostly_changes": ["Si4–F8"], "free_energy_at_25_C_kJ_per_mol": {"ωB97M-V": 24.5, "PBE0-D3(BJ)": 27.7, "r²SCAN-D4": 10.4, "LC-ωPBE-D3(BJ)": 30.9, "ωB97M-V in C-PCM": 25.8}, "energy_without_thermal_terms_by_ωB97M-V_kJ_per_mol": -70.0, "centre": "Si4", "centre's_charge": 1.88, "centre's_neighbours": [{"atoms": "Si4–N2", "group": "NH(C)(C), which leaves", "length_ang": 1.89, "bond_order": 0.48, "charge": -0.49, "hydrogen_bonds_accepted": 0}, {"atoms": "Si4–O5", "group": "OH", "length_ang": 1.623, "bond_order": 0.8, "charge": -0.93, "hydrogen_bonds_accepted": 0, "angle_from_the_leaving_atom": 97}, {"atoms": "Si4–O6", "group": "OH", "length_ang": 1.64, "bond_order": 0.76, "charge": -0.92, "hydrogen_bonds_accepted": 0, "angle_from_the_leaving_atom": 95}, {"atoms": "Si4–O7", "group": "OH", "length_ang": 1.608, "bond_order": 0.82, "charge": -0.95, "hydrogen_bonds_accepted": 0, "angle_from_the_leaving_atom": 99}, {"atoms": "Si4–F8", "group": "F", "length_ang": 2.409, "bond_order": 0.16, "charge": -0.69, "hydrogen_bonds_accepted": 2, "angle_from_the_leaving_atom": 170}]}, {"point": "intermediate 1", "what": "an adduct", "molecules": "SiC₂H₁₀NO₃F + F⁻ + 3 H₂O", "free_energy_at_25_C_kJ_per_mol": {"ωB97M-V": -35.2, "PBE0-D3(BJ)": -26.9, "r²SCAN-D4": -40.2, "LC-ωPBE-D3(BJ)": -28.5, "ωB97M-V in C-PCM": -28.4}, "energy_without_thermal_terms_by_ωB97M-V_kJ_per_mol": -130.2, "centre": "Si4", "centre's_charge": 1.89, "centre's_neighbours": [{"atoms": "Si4–N2", "group": "NH(C)(C), which leaves", "length_ang": 1.971, "bond_order": 0.42, "charge": -0.48, "hydrogen_bonds_accepted": 0}, {"atoms": "Si4–O5", "group": "OH", "length_ang": 1.673, "bond_order": 0.69, "charge": -0.89, "hydrogen_bonds_accepted": 1, "angle_from_the_leaving_atom": 88}, {"atoms": "Si4–O6", "group": "OH", "length_ang": 1.673, "bond_order": 0.69, "charge": -0.89, "hydrogen_bonds_accepted": 1, "angle_from_the_leaving_atom": 88}, {"atoms": "Si4–O7", "group": "OH", "length_ang": 1.665, "bond_order": 0.72, "charge": -0.92, "hydrogen_bonds_accepted": 0, "angle_from_the_leaving_atom": 88}, {"atoms": "Si4–F8", "group": "F", "length_ang": 1.723, "bond_order": 0.51, "charge": -0.65, "hydrogen_bonds_accepted": 0, "angle_from_the_leaving_atom": 180}]}, {"point": "saddle 2", "what": "Between the two ends of its descents, Si4–N2 breaks and H19 moves from O5 to N2.", "unstable_mode_per_cm": "54i", "that_mode_mostly_changes": ["N2–Si4", "N2–H19"], "free_energy_at_25_C_kJ_per_mol": {"ωB97M-V": -27.0, "PBE0-D3(BJ)": -23.5, "r²SCAN-D4": -38.0, "LC-ωPBE-D3(BJ)": -16.2, "ωB97M-V in C-PCM": -24.9}, "energy_without_thermal_terms_by_ωB97M-V_kJ_per_mol": -110.3, "centre": "Si4", "centre's_charge": 1.96, "centre's_neighbours": [{"atoms": "Si4–N2", "group": "NH(C)(C), which leaves", "length_ang": 2.829, "bond_order": 0.09, "charge": -0.52, "hydrogen_bonds_accepted": 0}, {"atoms": "Si4–O5", "group": "OH", "length_ang": 1.644, "bond_order": 0.73, "charge": -0.91, "hydrogen_bonds_accepted": 0, "angle_from_the_leaving_atom": 76}, {"atoms": "Si4–O6", "group": "OH", "length_ang": 1.62, "bond_order": 0.79, "charge": -0.94, "hydrogen_bonds_accepted": 0, "angle_from_the_leaving_atom": 82}, {"atoms": "Si4–O7", "group": "OH", "length_ang": 1.619, "bond_order": 0.79, "charge": -0.94, "hydrogen_bonds_accepted": 0, "angle_from_the_leaving_atom": 82}, {"atoms": "Si4–F8", "group": "F", "length_ang": 1.634, "bond_order": 0.57, "charge": -0.62, "hydrogen_bonds_accepted": 0, "angle_from_the_leaving_atom": 173}], "other_changing_bonds": [{"atoms": "N2–H19", "length_ang": 2.309, "bond_order": 0}]}, {"point": "the products' complex", "molecules": "SiH₂O₃F⁻ + C₂H₈N⁺ + F⁻ + 3 H₂O", "free_energy_at_25_C_kJ_per_mol": {"ωB97M-V": -60.7, "PBE0-D3(BJ)": -65.1, "r²SCAN-D4": -77.3, "LC-ωPBE-D3(BJ)": -57.2, "ωB97M-V in C-PCM": -55.4}, "energy_without_thermal_terms_by_ωB97M-V_kJ_per_mol": -144.3, "centre": "Si4", "centre's_charge": 1.93, "centre's_neighbours": [{"atoms": "Si4–N2", "group": "NH₂(C)(C), which leaves", "length_ang": 3.636, "bond_order": 0, "charge": -0.34, "hydrogen_bonds_accepted": 0}, {"atoms": "Si4–O5", "group": "O", "length_ang": 1.584, "bond_order": 0.94, "charge": -1.06, "hydrogen_bonds_accepted": 3}, {"atoms": "Si4–O6", "group": "OH", "length_ang": 1.627, "bond_order": 0.77, "charge": -0.97, "hydrogen_bonds_accepted": 0}, {"atoms": "Si4–O7", "group": "OH", "length_ang": 1.651, "bond_order": 0.72, "charge": -0.93, "hydrogen_bonds_accepted": 0}, {"atoms": "Si4–F8", "group": "F", "length_ang": 1.638, "bond_order": 0.58, "charge": -0.61, "hydrogen_bonds_accepted": 0}], "imaginary_modes_counted_as_real_per_cm": ["8i"]}], "barrier": {"at_25_C_kJ_per_mol": {"ωB97M-V": 24.5, "PBE0-D3(BJ)": 34.4, "r²SCAN-D4": 28.2, "LC-ωPBE-D3(BJ)": 30.9, "ωB97M-V in C-PCM": 25.8}, "range_over_the_methods_kJ_per_mol": 9.9, "that_range_as_percent_of_ωB97M-V's_barrier": 40, "by_ωB97M-V_it_runs": "from the separate reactants to saddle 1", "its_parts_by_ωB97M-V_kJ_per_mol": {"energy_in_a_vacuum": -31.8, "the_continuum": -38.2, "zero_point_energy": 26.7, "thermal_enthalpy": -10.5, "minus_T_times_entropy": 78.2}, "the_same_rise_by_the_structures'_B3LYP-D4_kJ_per_mol": 23.5}, "rates": [{"celsius": 25, "barrier_by_ωB97M-V_kJ_per_mol": 24.5, "log10_of_the_rate_per_second_with_1_mol_per_L_of_etchant": {"ωB97M-V": 8.5, "PBE0-D3(BJ)": 6.8, "r²SCAN-D4": 7.9, "LC-ωPBE-D3(BJ)": 7.4, "ωB97M-V in C-PCM": 8.3}, "log10_of_the_dilute_rate_constant_from_the_separate_reactants_by_ωB97M-V_L_per_mol_s": 8.5}, {"celsius": 80, "barrier_by_ωB97M-V_kJ_per_mol": 38.3, "log10_of_the_rate_per_second_with_1_mol_per_L_of_etchant": {"ωB97M-V": 7.2, "PBE0-D3(BJ)": 6.7, "r²SCAN-D4": 8.6, "LC-ωPBE-D3(BJ)": 6.3, "ωB97M-V in C-PCM": 7.0}}], "net_reaction": {"about": "That bond's reaction with the neutral reagent, between separate molecules in the continuum with no explicit water, each at 1 mol/L but for water, which is pure. Against eight measured equilibria, ωB97M-V's net reactions are 28 kJ/mol (109%) too favourable for the four in which HF replaces a borate's OH, and 6 (47%) off on average for the rest. Against the NBS tables (Wagman et al., J. Phys. Chem. Ref. Data 11, Suppl. 2, 1982), ωB97M-V in SMD hydrates a lone HF 14 kJ/mol (43%) too weakly, and a water 4 kJ/mol (16%) too strongly, which by itself makes the side with HF too high.", "smiles": "CN(C)[Si](O)(O)O + F >> CNC + O[Si](O)(O)F", "free_energy_at_25_C_kJ_per_mol": {"ωB97M-V": -96.8, "PBE0-D3(BJ)": -93.7, "r²SCAN-D4": -102.7, "LC-ωPBE-D3(BJ)": -91.7, "CCSD(T)": -97.5, "ωB97M-V in C-PCM": -88.8}, "energy_without_thermal_terms_by_ωB97M-V_kJ_per_mol": -89.8}, "other_saddles_or_held_points": {"about": "These are the structures' own B3LYP-D4 energies, with no thermal terms, above the reactants' complex. None is on the paths above.", "list": [{"between": ["the reactants' complex", "an adduct"], "is_a_saddle": true, "energy_kJ_per_mol": 64.6, "changing_bonds_ang": ["Si–F 2.13"]}, {"between": ["intermediate 1", "an adduct"], "is_a_saddle": true, "energy_kJ_per_mol": 74.3, "changing_bonds_ang": ["O–H 1.23", "F–H 1.13", "O–H 1.19", "O–H 1.22"]}]}, "starts_in_the_search": 10266, "series": ["Si(OH)₃ bound to N, in which what changes is the group that leaves", "Si(OH)₃–N(CH₃)₂ with each etchant"], "structures_ang": {"the separate cluster": ["C -0.734 -1.609 0.202", "N -0.436 -0.232 -0.171", "C -1.621 0.531 -0.548", "Si 1.054 0.529 0.104", "O 1.184 1.485 1.444", "O 1.303 1.565 -1.148", "O 2.243 -0.597 0.274", "H 0.183 -2.155 0.464", "H -1.419 -1.657 1.071", "H -1.221 -2.142 -0.635", "H -2.350 0.585 0.283", "H -2.131 0.061 -1.409", "H -1.355 1.558 -0.833", "H 1.069 1.070 2.311", "H 1.915 2.305 -1.016", "H 2.316 -1.298 -0.391"], "the reactants' complex": ["C 0.834 0.234 2.611", "N -0.091 0.141 1.441", "C -1.439 0.690 1.768", "Si -0.129 -1.548 0.684", "O -1.332 -1.555 -0.370", "O -0.420 -2.584 1.909", "O 1.364 -1.830 0.176", "F -1.409 -0.466 -2.560", "F 2.498 -0.309 -1.387", "O 1.049 -0.811 -3.572", "O -1.077 2.069 -2.145", "O 1.108 1.742 -0.497", "H 0.434 -0.362 3.441", "H 0.914 1.287 2.914", "H 1.822 -0.144 2.324", "H -1.921 0.055 2.523", "H -1.321 1.707 2.165", "H -2.049 0.715 0.858", "H -1.344 -1.086 -1.294", "H -1.329 -2.723 2.212", "H 1.854 -1.204 -0.487", "H 1.674 1.035 -0.905", "H 1.620 -0.624 -2.789", "H 0.131 -0.700 -3.231", "H -1.241 1.106 -2.352", "H -0.898 2.487 -2.999", "H 0.323 0.775 0.702", "H 0.376 1.903 -1.140"], "saddle 1": ["C -2.518 -1.816 -1.396", "N -1.316 -1.008 -1.760", "C -1.721 0.315 -2.322", "Si -0.052 -0.864 -0.362", "O 1.068 -0.044 -1.203", "O 0.141 -2.482 -0.172", "O -0.946 -0.085 0.723", "F 1.653 -1.080 1.326", "F -0.280 1.919 2.031", "O 1.047 0.166 3.573", "O 1.863 3.067 1.166", "O 3.132 0.775 0.299", "H -3.172 -1.901 -2.274", "H -3.053 -1.307 -0.585", "H -2.202 -2.812 -1.067", "H -2.398 0.152 -3.170", "H -0.829 0.857 -2.654", "H -2.236 0.888 -1.541", "H 1.878 0.301 -0.737", "H 0.819 -2.632 0.513", "H -0.639 0.740 1.243", "H 1.021 2.656 1.520", "H 1.307 -0.381 2.789", "H 0.533 0.889 3.146", "H 2.267 3.511 1.926", "H -0.841 -1.515 -2.518", "H 2.762 1.621 0.651", "H 2.714 0.066 0.856"], "intermediate 1": ["C -1.046 0.356 1.512", "N 0.105 0.257 0.577", "C 1.323 -0.154 1.323", "Si 0.351 1.843 -0.567", "O -1.210 1.612 -1.123", "O 1.589 1.025 -1.338", "O 0.642 2.718 0.820", "F 0.563 3.230 -1.567", "F -0.530 -2.236 -0.694", "O -2.504 -0.831 -1.701", "O -0.604 -3.489 1.575", "O 1.651 -1.709 -2.057", "H -1.175 -0.601 2.036", "H -1.958 0.591 0.955", "H -0.852 1.147 2.248", "H 2.153 -0.300 0.625", "H 1.125 -1.095 1.855", "H 1.587 0.624 2.049", "H -1.492 2.271 -1.773", "H 2.013 1.536 -2.043", "H 0.827 3.655 0.662", "H -0.116 -0.537 -0.051", "H -1.802 -1.432 -1.342", "H -2.130 0.058 -1.528", "H -0.485 -2.805 2.251", "H -0.573 -2.993 0.710", "H 0.836 -1.987 -1.566", "H 1.710 -0.754 -1.847"], "saddle 2": ["C -0.838 1.710 -0.494", "N -0.711 0.294 -0.163", "C -1.701 -0.539 -0.839", "Si -0.474 -0.221 2.608", "O -1.996 0.379 2.452", "O -0.235 -1.730 2.071", "O 0.742 0.839 2.463", "F -0.510 -0.452 4.225", "F 2.095 -0.594 -1.306", "O 2.517 1.154 0.515", "O 1.099 -2.592 -0.055", "O 0.902 0.186 -3.491", "H -1.801 2.101 -0.125", "H -0.797 1.904 -1.586", "H -0.032 2.281 -0.011", "H -2.715 -0.278 -0.492", "H -1.687 -0.419 -1.941", "H -1.523 -1.597 -0.603", "H -2.237 0.604 1.542", "H 0.247 -1.964 1.228", "H 1.339 0.918 1.667", "H 0.220 -0.021 -0.440", "H 2.383 0.493 -0.227", "H 2.377 2.023 0.109", "H 1.500 -1.839 -0.583", "H 0.475 -3.021 -0.659", "H 0.023 0.491 -3.220", "H 1.337 -0.107 -2.646"], "the products' complex": ["C -1.395 1.646 -1.135", "N -1.120 0.226 -0.829", "C -2.325 -0.606 -0.628", "Si 1.416 -1.525 1.100", "O 0.625 -0.159 1.239", "O 1.270 -2.316 -0.314", "O 1.051 -2.674 2.227", "F 3.014 -1.228 1.304", "F 0.688 -0.973 -2.378", "O 2.363 1.074 -2.132", "O 1.843 2.061 0.470", "O -1.421 0.164 2.919", "H -1.942 2.098 -0.297", "H -1.998 1.712 -2.051", "H -0.441 2.167 -1.280", "H -2.916 -0.196 0.203", "H -2.928 -0.606 -1.546", "H -2.011 -1.630 -0.388", "H -0.505 0.155 0.027", "H 1.061 -1.793 -1.154", "H 1.030 -2.393 3.154", "H -0.519 -0.200 -1.581", "H 2.199 1.428 -1.230", "H 1.744 0.308 -2.224", "H 2.657 2.152 0.987", "H 1.406 1.228 0.817", "H -0.652 0.024 2.299", "H -2.192 -0.144 2.421"]}, "run_times": ["search by a learned potential (OrbMol-v2) plus a model of solvation (28 atoms): 670 s on 32 vCPUs (AMD EPYC).", "convergence of saddles, with the descents to their ends, by B3LYP-D4 in C-PCM water, in PySCF, 4 runs (28 atoms): 563 to 867 s each on 8 vCPUs (AMD EPYC, Intel Xeon).", "relaxation of the lowest candidates by B3LYP-D4 in C-PCM water, in PySCF, 3 runs (28 atoms): 367 to 553 s each on 8 vCPUs (AMD EPYC, Intel Xeon).", "vibrations by B3LYP-D4 in C-PCM water, in PySCF, 6 runs (16 to 28 atoms): 126 to 1,111 s each on 16 vCPUs (AMD EPYC, Intel Xeon).", "def2-TZVPD single points in PySCF, in four functionals in SMD water, and in ωB97M-V also in C-PCM and a vacuum, 12 runs (2 to 28 atoms): 11 to 1,282 s each on 4 vCPUs (AMD EPYC, Intel Xeon).", "search by a learned potential (OrbMol-v2) plus a model of solvation, 2 runs (12 to 16 atoms): 71 to 333 s each on 16 vCPUs (AMD EPYC).", "relaxation of the lowest candidates by B3LYP-D4 in C-PCM water, in PySCF, 5 runs (2 to 16 atoms): 12 to 198 s each on 4 vCPUs (AMD EPYC).", "vibrations by B3LYP-D4 in C-PCM water, in PySCF, 4 runs (2 to 12 atoms): 7 to 189 s each on 4 vCPUs (AMD EPYC).", "search by a learned potential (OrbMol-v2) plus a model of solvation, 3 runs (2 to 10 atoms): 11 to 142 s each on 4 vCPUs (AMD EPYC)."]}